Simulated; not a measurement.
{"formula": "Rb3Tl3ZnF8", "space_group": "R-3m", "property": "Bader charges", "method": {"name": "r²SCAN, with Bader's analysis of the density", "program": "our DFT code", "known_error": "In our tests on over 100 crystals, our DFT code's and VASP's mean charges of an element differed by 0.01 e in the median, and by about 0.3 e at most, in perchlorates, where our DFT code's match a calculation with all the electrons."}, "notes": ["A Bader charge is not an oxidation state: in a salt it's usually smaller, and in an alloy it also counts how the atoms share the space.", "Our own script averages the atoms' charges, and gives any maximum of the density on a bond between two like atoms of a non-metal or metalloid to those atoms.", "The values leave out spin–orbit coupling.", "The remaining notes are on the crystal's structure and ground state.", "Without spin–orbit coupling, the gap in r²SCAN of a halide of Tl or Pb is typically about 10% too narrow.", "With spin–orbit coupling a gap in r²SCAN is usually too narrow, so it needn't be nearer the real one than the gap without."], "values": {"mean_charges_e": {"Rb": 0.89, "Tl": 0.83, "Zn": 1.49, "F": -0.83}, "mean_basin_volumes_Å3": {"Rb": 25.2, "Tl": 29.8, "Zn": 9.0, "F": 15.7}}, "structure": {"cell": {"a": 7.721, "c": 18.848}, "sites": [["Rb", "9d", 0.5, 0, 0.5], ["Tl", "9e", 0.5, 0, 0], ["Zn", "3b", 0, 0, 0.5], ["F", "6c", 0, 0, 0.2501], ["F", "18h", 0.1266, 0.8734, 0.5638]], "relaxed_in": "r²SCAN", "starting_structure": "a calculated one from the Alexandria database"}, "ground_state": {"method": "r²SCAN", "program": "our DFT code", "energy_above_hull_meV_per_atom": 71, "magnetic_order": "none"}, "notes_on_the_results": {"notes": ["The basins leave out 8% of the cell, where the density is under 0.001 electrons per bohr³."]}, "run_times": {"this_property": ["Our DFT code, r²SCAN single point with Bader charges (15 atoms, 5×5×5 k-mesh): 10 s on 4 vCPUs (AMD EPYC)."]}}